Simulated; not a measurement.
{"formula": "FeRu3Al4", "space_group": "I4/mmm", "property": "orbital make-up of the electronic states", "method": {"name": "r²SCAN, with Löwdin's projections of the states", "program": "our DFT code", "known_error": "In our tests on 61 crystals, our DFT code and VASP agreed within 0.05 eV on a centre and 1 point on a share nine times in ten, but another choice of orbitals often changes a share by 10 to 60% of itself, and typically moves a centre by 0.1 eV, or by 0.3 for an early metal's d and 0.7 for a metal's p."}, "notes": ["Our DFT code projects the states on free atoms' orbitals, made orthogonal by Löwdin's method, and our own script averages over energy, so counts and shares are approximate.", "A shell's centre is the mean energy of the middle 80% of its filled states, over all its element's atoms, and its marks are the means around their 10% and 90% points. Its count includes its share of the bonds, so a formally empty shell has one too.", "Energies are from the Fermi level, and states are counted down to −12 eV, or −17 for Al 3p. A shell may have gaps between its marks, so its centre is a mean and needn't be a level. Weight in a distant band can pull a mark far out, and the centre too.", "Densities of states are of both spins, and are converged to about 5%, except beside narrow peaks and in dips. Those at the Fermi level are averaged over about 0.1 eV, so beside a steep edge they take in its tail.", "The rest of the states lies in shells that aren't named, such as most elements' outer s, or in no orbital, as between the atoms. Most metals' empty p shells aren't projected on, so their neighbours' counts and shares take in part of that weight.", "The remaining notes are on the crystal's structure and ground state.", "r²SCAN puts the magnetic metals Cr, Fe and Co too low in energy beside many of their compounds, so one that has been made can seem unstable, most of all where that element is among its competing phases.", "r²SCAN can give a metal moments that are too large, or that the real one lacks, and can choose the wrong order."], "structure": {"cell": {"a": 4.266, "c": 11.595}, "sites": [["Fe", "2a", 0, 0, 0], ["Ru", "2b", 0, 0, 0.5], ["Ru", "4e", 0, 0, 0.2436], ["Al", "8g", 0, 0.5, 0.1274]], "relaxed_in": "r²SCAN", "starting_structure": "a calculated one from the Alexandria database"}, "values": {"filled_shells": {"Fe 3d": {"electrons_per_atom": 6.7, "centre_eV": -2.76, "lower_mark_eV": -4.7, "upper_mark_eV": -0.7}, "Ru 4d": {"electrons_per_atom": 7.7, "centre_eV": -2.32, "lower_mark_eV": -5.0, "upper_mark_eV": -0.7}, "Al 3p": {"electrons_per_atom": 2.1, "centre_eV": -3.94, "lower_mark_eV": -7.4, "upper_mark_eV": -1.1}}, "states_at_the_fermi_level_per_eV_per_atom": 0.3, "mean_states_per_eV_per_atom_in_ranges_from_the_fermi_level": {"−1.5 to 0 eV": 0.99, "−0.3 to 0 eV": 0.38, "0 to 0.3 eV": 0.28, "0 to 1.5 eV": 0.41}, "shares_at_the_fermi_level_percent": {"Ru 4d": 54, "Al 3p": 22, "Fe 3d": 14, "the rest": 10}, "states_at_the_fermi_level_per_eV_per_atom_of_its_element": {"Fe 3d": 0.33, "Ru 4d": 0.43, "Al 3p": 0.13}}, "ground_state": {"method": "r²SCAN", "program": "our DFT code", "energy_above_hull_meV_per_atom": 35, "magnetic_order": "antiferromagnetic"}, "notes_on_the_results": {"notes": ["Within 1.5 eV of the Fermi level the density of states, per eV and atom and averaged over about 0.1 eV, is highest (1.77) at −1.20 eV. It stays above half of that from −1.53 to −0.68 eV, which reaches beyond those 1.5 eV. Within 1.5 eV of the Fermi level it is lowest (0.27) at the upper end of that range."]}, "run_times": {"this_property": ["Our DFT code, r²SCAN single point with density of states (16 atoms, 405 k-points, 2,048-point k-mesh for the density of states, spin-polarised): 85 s on 16 vCPUs (AMD EPYC)."]}}